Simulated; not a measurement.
{"formula": "SnF2", "space_group": "P4_2/mnm", "property": "effective masses", "method": {"name": "r²SCAN without spin–orbit coupling or phonons, as the bare bands' conductivity masses, averaged over each edge's carriers at 300 K", "program": "The DFT code and BoltzTraP2 26.3.1", "known_error": "In our tests against HSE06 with spin–orbit coupling, r²SCAN's mean masses were 8% off for the electrons of 12 semiconductors and 13% off for the holes of nine, which were mostly too light."}, "notes": ["A carrier's mass is the harmonic mean over directions.", "The distance to the next band is the least at one k-point, among the states within 0.1 eV of the edge.", "Spin–orbit coupling on its heavy atoms can change the masses markedly.", "Coordinates of k are in the reciprocal axes of the conventional cell.", "The remaining notes are on the crystal's structure and ground state.", "The gap of a halide in r²SCAN is typically 25 to 35% too narrow, by our tests."], "caution": "Some of these results are doubtful; see the notes after them.", "structure": {"cell": {"a": 5.425, "c": 3.875}, "sites": [["Sn", "2a", 0, 0, 0], ["F", "4f", 0.3087, 0.3087, 0]], "relaxed_in": "r²SCAN", "starting_structure": "a calculated one from the Open Quantum Materials Database"}, "values": {"electron_mass_mₑ": 0.94, "electron_masses_by_direction_mₑ": {"in the ab plane": 1.1, "along c": 0.68}, "electron_density_of_states_mass_mₑ": 2.4, "effective_density_of_conduction_states_at_300_K_per_cm3": 9.1e+19, "conduction_bottom_at": "M", "distance_to_the_next_conduction_band_eV": 0.0, "hole_mass_mₑ": 1.3, "hole_masses_by_direction_mₑ": {"in the ab plane": 1.2, "along c": 1.6}, "hole_density_of_states_mass_mₑ": 2.2, "effective_density_of_valence_states_at_300_K_per_cm3": 8.1e+19, "valence_top_at": "near k = (0, 0, 0.26)", "distance_to_the_next_valence_band_eV": 1.39}, "ground_state": {"method": "r²SCAN", "program": "dft", "energy_above_hull_meV_per_atom": 195, "magnetic_order": "none"}, "notes_on_the_results": {"notes": ["Two bands meet at the conduction bottom, to within 5 meV.", "With spin–orbit coupling the conduction bottom is at Γ, so the electrons' masses may differ from these.", "The remaining notes are on the crystal's structure and ground state.", "The crystal lies 195 meV per atom above another structure of this formula, one from our own calculations in space group Pbcn.", "Another structure of this formula, a measured one (COD 1523455) in space group C2/c, lies 190 meV per atom below the crystal."]}, "run_times": {"this_property": ["r²SCAN single point with band energies, 6 runs (6 atoms, 72 k-points): from 7 s (bands at 94 k-points) to 14 s (bands at 320 k-points) on 4 vCPUs (Intel Xeon), summing to 66 s.", "BoltzTraP2, band interpolation and Boltzmann transport (6 atoms, 4 bands, 610 irreducible k-points): 19 s on 4 vCPUs (AMD EPYC).", "Together these used 5.7 vCPU-minutes."]}}